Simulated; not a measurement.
{"fragment": "CH3N(C)CH2CH2NCH3", "formula": "C5H10N2", "face": "NiAl(110)", "about": "Part of a network of reactions for the thermal atomic layer deposition of NiAl on itself. The slab was cut from the crystal at rev-vdW-DF2's lattice (a = 2.881 Å), and is 6.2 Å thick, with its lowest 50% of atoms held and Al and Ni outermost. In rev-vdW-DF2 it had the lowest surface energy of 8 endings of 5 low-index faces that aren't polar, each in its smallest cell, at chemical potentials midway between those of the film's equilibria with its two neighbouring solids. In rev-vdW-DF2's tests of this slab with Cl, CO and an adatom, a finer k-mesh than the energies' moved an energy of adsorption by up to 0.02 eV (1.2%), a wider cell (where the site was the same) by 0.01 eV (1.1%), and more held layers by 0.04 eV (2.9%), where the percentages are of those energies' mean size.", "method": "Plane-wave PAW DFT. rev-vdW-DF2 made the structures and vibrations, from starts that learned potentials proposed, and r²SCAN+rVV10, optB88-vdW and RPBE are single points on those structures. optB88-vdW is close kin to rev-vdW-DF2, so their agreement shows little, and RPBE has no dispersion, so it binds large fragments too weakly. A star marks what is adsorbed. Each fragment is alone in its cell on a clean face, where a film that grows is crowded and rough. Energies are electronic, with no zero-point energy unless they say so. The slab is Al32Ni32, with its lowest 32 atoms held, in a cell of 0.94 nm² by 22.5 Å, with a dipole correction. Its k-mesh is 2×2 shifted for structures and 3×3 for energies, which are extrapolated from a Gaussian smearing of 0.2 eV. Each energy had a search for lower electronic states. rev-vdW-DF2's also tested for a magnet, and the other methods have spin only where it found one. Free molecules and solids were relaxed in rev-vdW-DF2 too, in cells and meshes of their own, and each method has one cutoff for them and the slab. Atoms count as bonded within 1.22 times the sum of their covalent radii plus 0.1 Å, and hollows of different stacking aren't told apart. Wavenumbers are with the slab held still, so by the reduced mass the stretch of a bond to one of its atoms is too low, by up to about half where that atom is much the lighter.", "search": "The learned potential PET-MAD relaxed 112 starts, which were made by docking it at random sites. It then tried 96 changes to the lowest. Another learned potential relaxed 144 more starts. DFT relaxed 5 of the proposed structures.", "known_errors": ["Against 9 binding energies of H, O and small molecules on Ru, Rh and Ir, derived from measurements, the mean absolute error was 0.33 eV (29% of the mean size) in rev-vdW-DF2, 0.49 (43%) in r²SCAN+rVV10, 0.33 (29%) in optB88-vdW and 0.29 (25%) in RPBE. In rev-vdW-DF2, all of them were too strong. RPBE's error is mostly that of NH₃ and two alkanes, which it binds too weakly or not at all. In rev-vdW-DF2, 7 differences between them of over 0.2 eV (0.61 on average) were 25% off, and 100% had the right sign. So rev-vdW-DF2 missed our pass mark (0.2 eV and 25%, with differences under 50% off and 85% right in sign). Trends between faces are barely tested. No measured case had a halogen, a precursor or a large ligand, or was on Mo or a compound.", "A random 75 early fragments were searched again, about three times as hard and from another seed. In rev-vdW-DF2 that found a state over 0.1 eV lower (3% of a mean formation energy) in 6 of them, by at most 0.8 eV. The larger ones among them had had about 50 to 65 starts on PET-MAD, where later ones have 112."], "first_starts_that_became_something_else_on_PET-MAD": {"cyclo[CH2CH2N(CH3)CN(CH3)]*": 16, "CH3N(C)CH2CH2NCH2* + H*": 8, "CH3N(C)CH2CHNCH3* + H*": 3}, "formation_energy_eV": {"reaction": "5 CH4(g) + 2 NH3(g) → CH3N(C)CH2CH2NCH3* + 8 H2(g)", "rev-vdW-DF2": 5.56, "r²SCAN+rVV10": 6.14, "optB88-vdW": 5.48, "RPBE": 8.13, "range": "2.65 eV, 42% of their mean size (0.66 eV without RPBE)", "signs": "agree"}, "in_rev-vdW-DF2": {"bonded": "C to 2 Al and 2 Ni; N to 1 Al and 1 Ni", "bonds_to_the_slab_Å": {"C1–Ni(s)": [1.92, 1.94], "C1–Al(s)": [2.25, 2.27], "N13–Al(s)": [1.94], "N13–Ni(s)": [2.22]}, "own_bonds_Å": {"C1–N2": 1.36, "N2–C3": 1.46, "N2–C7": 1.46, "C7–C10": 1.57, "C10–N13": 1.46, "N13–C14": 1.47}, "bader_charge_e": -1.52, "bader_charges_e": {"C1": -0.5, "N2": -1.07, "C3": 0.33, "C7": 0.33, "C10": 0.34, "N13": -1.26, "C14": 0.31}, "work_function_eV": {"clean": 4.89, "with_it": 3.57}, "d_band_centre_of_the_bonded_atoms_when_clean_eV": -1.53, "largest_move_of_a_slab_atom_Å": 0.19, "wavenumbers_cm-1": "75 87 99 112 131 192 229 249 256 268 291 355 416 458 485 596 680 743 803 898 941 999 1041 1073 1074 1104 1133 1154 1241 1249 1280 1300 1336 1388 1396 1406 1412 1422 1434 1437 1444 2834 2856 2900 2905 2911 2918 2928 2981 2999 3028", "poses_and_their_eV_above_it_on_the_structures_mesh": [["C to 2 Al and 2 Ni; N to 1 Al and 1 Ni", 0.0], ["C to 2 Al and 2 Ni; N to 1 Al", 0.08], ["C to 1 Al and 2 Ni; N to 1 Al and 1 Ni", 0.09], ["C to 2 Al and 2 Ni; N to 1 Al and 1 Ni", 0.09]], "structure_Å": "C1 0.00 0.00 1.05; N2 -0.15 0.13 2.40; C3 0.65 1.08 3.16; H4 0.70 0.76 4.21; H5 0.23 2.10 3.10; H6 1.66 1.11 2.73; C7 -1.30 -0.49 3.07; H8 -1.20 -0.29 4.14; H9 -1.24 -1.58 2.91; C10 -2.70 -0.03 2.54; H11 -3.13 -0.89 2.00; H12 -3.37 0.11 3.41; N13 -2.74 1.17 1.70; C14 -2.83 2.35 2.59; H15 -2.05 2.33 3.37; H16 -3.82 2.40 3.07; H17 -2.68 3.28 2.01; Al(s) -1.65 1.24 0.10; Al(s) 1.64 -1.13 0.02; Ni(s) 0.93 1.29 -0.05; Ni(s) -0.91 -1.19 -0.13; Ni(s) -4.15 1.19 -0.01"}, "run_times": ["a search for a fragment's poses with the learned potential PET-MAD (81 atoms): 877 s on 16 vCPUs (Intel Xeon).", "relaxations with a learned potential, and not DFT (81 atoms): 26 s on one shared H100.", "rev-vdW-DF2 relaxation of a slab, 6 runs (64 to 81 atoms): 23 to 179 s each on 16 vCPUs (AMD EPYC, Intel Xeon).", "rev-vdW-DF2 single point on a slab, with a search for lower electronic states, 4 runs (64 to 81 atoms): 11 to 200 s each on 16 vCPUs (AMD EPYC).", "r²SCAN+rVV10 single point on a slab, with a search for lower electronic states, 2 runs (64 to 81 atoms): 71 to 241 s each on 16 vCPUs (AMD EPYC, Intel Xeon).", "optB88-vdW single point on a slab, with a search for lower electronic states, 2 runs (64 to 81 atoms): 18 to 29 s each on 16 vCPUs (AMD EPYC).", "RPBE single point on a slab, with a search for lower electronic states, 2 runs (64 to 81 atoms): 17 to 34 s each on 16 vCPUs (AMD EPYC).", "rev-vdW-DF2 force constants of an adsorbate by finite differences in the DFT code, 3 runs (81 atoms): 313 to 492 s each on 16 vCPUs (AMD EPYC)."]}